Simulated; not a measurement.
{"material": "amorphous Sr₃₆Hf₃₅Al₂₉ oxide", "family": "amorphous high-κ oxides", "design": {"base": "Al", "second": "Sr", "second_percent": 36, "third": "Hf", "third_percent": 35, "fourth": null, "fourth_percent": 0, "nitrogen": 0}, "nominal_atomic_percent": {"Al": 11.62, "Hf": 14.03, "O": 59.92, "Sr": 14.43}, "method": "The learned potential PET-MAD-S 1.6 cooled 6 melts of about 100 atoms (starting temperature 4300 to 4500 K) at 95 to 99 K/ps, with its pressure corrected to DFT's, to 45% of their starting temperature, and then to 300 K in a few ps. r²SCAN+rVV10 then relaxed each glass's atoms and volume at 0 K. Springs kept the hot anions from pairing. So fast a quench leaves more disorder than a real glass has, and the composition may really crystallise or unmix. VASP then calculated the cells in r²SCAN+rVV10 at one k-point, without spin. A cell counts as relaxed if no force is over 0.15 eV/Å. A learned potential proposes how the ions follow a strain or a field, and directions in which it slides are pinned. That can leave one cell's modulus a fifth too high. The moduli are Voigt's averages, an upper bound. Neighbours are counted within 1.32 times the cation's usual distance to its three nearest anions, and their means are over the cations. The mean bond length averages each kind of bond's median. The formation energy is from the elements' crystals and molecules, whose runs had their own cutoff and k-meshes, with no correction. The electrons' responses are plain r²SCAN's. The spectrum is of independent electrons on a finer mesh, with the empty bands raised by HSE06's shift. Tauc's line is fitted where α is 30,000 to 200,000 per cm, and no gap is given where it ends well below the cells' lowest transitions. The index is at 633 nm, from ε∞ in a finite field, with that spectrum's dispersion.", "check_against_measurements": {"summary": "Against measurements on dense films and bulk glasses of oxides and oxynitrides, this method's mean error, and its root-mean-square error in a change, were: density 1% low and 5% (45 cases); Young's modulus 18% low and 21% (29 cases); index 1% high and 3% (34 cases); dielectric constant κ 3% low and 37% (76 cases); Tauc gap 13% low and 23% (31 cases, and 1 with no value). Over amorphous materials of all sorts, they were 1% high and 2% for 50 bond lengths, and 1% high and 13% for 53 coordination numbers. No formation energy or thermal conductivity was compared.", "properties": {"density": {"bar": "met", "least_change_taken_as_resolved": "12%"}, "Young's modulus": {"bar": "missed, with an error in a change of 21% (23% among films), against a bar of 11% and 64% for predicting no change", "least_change_taken_as_resolved": "26%"}, "refractive index": {"bar": "missed, with an error in a change of 4.1% among films, against a bar of 3.5% and 19% for predicting no change", "least_change_taken_as_resolved": "7%"}, "dielectric constant κ": {"bar": "missed, with an error in a change of 37% (45% among films), against a bar of 15% and 90% for predicting no change", "least_change_taken_as_resolved": "57%"}, "Tauc gap": {"bar": "missed, with an error in a change of 23%, against a bar of 9% and 39% for predicting no change", "least_change_taken_as_resolved": "26%"}, "mean bond length": {"bar": "missed, with an error in a change of 2.7% among films, against a bar of 2% and 22% for predicting no change", "least_change_taken_as_resolved": "4%"}, "mean coordination number": {"bar": "missed, with an error in a change of 13% (15% among films), against a bar of 10% and 69% for predicting no change", "least_change_taken_as_resolved": "17%"}}}, "density_g_per_cm3": {"mean": 5.815, "standard_error": 0.058, "cells": 6}, "youngs_modulus_gpa": {"mean": 94.389, "standard_error": 4.797, "cells": 6}, "refractive_index": {"mean": 1.823, "standard_error": 0.006, "cells": 4}, "static_dielectric_constant": {"mean": 12.515, "standard_error": 0.273, "cells": 4}, "tauc_gap_ev": {"mean": 5.502, "standard_error": 0.055, "cells": 4}, "mean_coordination": {"mean": 5.664, "standard_error": 0.07, "cells": 6}, "mean_bond_length_angstrom": {"mean": 2.229, "standard_error": 0.007, "cells": 6}, "formation_energy_ev_per_atom": {"mean": -3.444, "standard_error": 0.007, "cells": 6}, "reuss_lower_bound_on_youngs_modulus_gpa": 88.494, "neighbours": {"Al": {"O": {"number": 4.2, "median_distance_angstrom": 1.774}}, "Hf": {"O": {"number": 5.786, "median_distance_angstrom": 2.078}}, "O": {"Al": {"number": 0.817, "median_distance_angstrom": 1.774}, "Hf": {"number": 1.35, "median_distance_angstrom": 2.078}, "Sr": {"number": 1.625, "median_distance_angstrom": 2.583}}, "Sr": {"O": {"number": 6.724, "median_distance_angstrom": 2.583}}}, "spectrum": {"note": "Near and below the gap it includes the defect states that so fast a quench leaves.", "photon_energy_ev": [4.5, 5.0, 5.5, 6.0, 6.5, 7.0, 7.5, 8.0, 8.5], "epsilon_2": [0.001, 0.008, 0.042, 0.195, 0.6, 1.381, 2.335, 3.251, 3.732]}, "notes_on_the_results": {"remarks": ["HSE06's highest filled and lowest empty levels at Γ, which may be a defect's, lie 4.94, 4.83, 5.27, 4.40 eV apart in the cells. It puts the six levels on each side of the gap 1.09 eV further apart, on average, than r²SCAN does.", "Tauc's line is fitted to the cells' mean r²SCAN spectrum of independent electrons, raised by that much, where α is 30,000 to 200,000 cm⁻¹. α first reaches 10,000 cm⁻¹ at 5.70 eV and 100,000 cm⁻¹ at 6.60 eV.", "The cells' own indices are 1.825, 1.830, 1.832, 1.806, and those cells' mean density is 5.759 g/cm³."]}, "run_times": ["melt and quench on the learned potential PET-MAD-S 1.6 (with VASP's single points, to correct its pressure), 6 runs (95 to 102 atoms): 3,137 to 8,641 s each on 4 vCPUs (AMD EPYC, Intel Xeon).", "r²SCAN+rVV10 relaxation in VASP, 6 runs (95 to 102 atoms): 373 to 618 s each on 16 vCPUs (AMD EPYC, Intel Xeon).", "r²SCAN response to a field in VASP, 4 runs (100 to 102 atoms): 796 to 1,944 s each on 16 vCPUs (AMD EPYC, Intel Xeon).", "r²SCAN+rVV10 force constants in VASP, 4 runs (100 to 102 atoms): 568 to 954 s each on 16 vCPUs (AMD EPYC, Intel Xeon).", "r²SCAN+rVV10 elastic constants in VASP, 6 runs (95 to 102 atoms): 1,053 to 2,420 s each on 16 vCPUs (AMD EPYC, Intel Xeon).", "HSE06 levels in VASP, 4 runs (100 to 102 atoms): 252 to 320 s each on 16 vCPUs (AMD EPYC).", "r²SCAN optical spectrum in VASP, 4 runs (100 to 102 atoms): 383 to 1,350 s each on 16 vCPUs (AMD EPYC, Intel Xeon)."]}